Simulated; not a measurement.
{"formula": "Zr3TiN", "space_group": "Pm-3m", "property": "relaxed structure and formation energy", "method": {"name": "r²SCAN", "program": "dft", "known_error": "On compounds other than oxides and halides in our tests, it missed measured formation enthalpies by 0.06 eV per atom and volumes by 1.6% on average. Its competing phases and elements may have used any of our builds. Put on one zero, their energies agreed within 0.13 meV per atom in nine of ten, but about one magnetic run in fifty ended in another state."}, "notes": ["A learned potential took the relaxation's first steps, and DFT finished it. No distortion of lower symmetry was looked for, except any that an order of spins or orbitals brings, so the crystal may be unstable against one.", "The hull is built from a list of measured and predicted phases of these elements, in the same method. Most of those were relaxed by a learned potential and then loosely by DFT, which in a few left the potential's cell as it was.", "In our tests the cohesive energies of 22 transition metals missed by 0.4 eV per atom on average, and a compound carries its elements' errors in proportion.", "The states at the Fermi level are averaged over about 0.1 eV.", "The formation energy is relative to ω-Zr (lower in r²SCAN than its usual form), ω-Ti (lower in r²SCAN than its usual form) and N₂ molecules.", "Our list of phases has no other structure of this formula, so none was compared.", "r²SCAN can give a metal moments that are too large, or that the real one lacks, and can choose the wrong order."], "values": {"formation_energy_eV_per_atom": -0.781, "energy_above_hull_meV_per_atom": 77, "cohesive_energy_eV_per_atom": 6.09, "band_gap_eV": 0.0, "states_at_fermi_level_per_eV_per_atom": 0.58, "unenhanced_sommerfeld_coefficient_mJ_per_K2_per_mol_of_atoms": 1.36, "density_g_per_cm3": 6.09, "volume_Å3_per_atom": 18.29, "magnetic_order": "antiferromagnetic", "kind_of_order_is_decided_in_this_method": true, "net_moment_μB_per_formula_unit": 0.0, "dimensions_of_bonding": 3, "is_polar": false, "nearest_neighbours_Å": {"Zr–N": 2.25, "Zr–Ti": 3.19}, "neighbours": {"Zr": "2 N at 2.25 Å (180° apart), 8 Zr at 3.19 Å and 4 Ti at 3.19 Å", "Ti": "12 Zr at 3.19 Å [cuboctahedron]", "N": "6 Zr at 2.25 Å [NZr₆ octahedron]"}, "lowest_mixture_of_other_formulas": [{"formula": "Zr4N", "space_group": "Cmce", "share_of_atoms": 0.5, "formation_energy_eV_per_atom": -0.83, "structure_is_from": "Alexandria"}, {"formula": "ZrTi2N", "space_group": "Cmmm", "share_of_atoms": 0.4, "formation_energy_eV_per_atom": -1.107, "structure_is_from": "Alexandria"}, {"formula": "Zr", "share_of_atoms": 0.1}], "energy_above_that_mixture_meV_per_atom": 77}, "structure": {"cell": {"a": 4.505}, "sites": [["Zr", "3c", 0, 0.5, 0.5], ["Ti", "1a", 0, 0, 0], ["N", "1b", 0.5, 0.5, 0.5]], "relaxed_in": "r²SCAN", "before_relaxation": {"source": "a calculated one from the Alexandria database", "space_group": "Pm-3m", "cell": {"a": 4.513}, "sites": [["Zr", "3c", 0, 0.5, 0.5], ["Ti", "1a", 0, 0, 0], ["N", "1b", 0.5, 0.5, 0.5]]}}, "run_times": {"relaxation_and_ground_state": ["The learned potential PET-MAD, first guess at the structure, which DFT may not use (5 atoms): 10 s on 4 vCPUs (AMD EPYC).", "r²SCAN single point, 9 runs: from 4 s (5 atoms, 500 k-points, light settings) to 18 s (10 atoms, 250 k-points, spin-polarised, light settings) on 4 vCPUs (AMD EPYC), summing to 87 s.", "r²SCAN relaxation (5 atoms, 500 k-points, spin-polarised, 4 steps): 14 s on 4 vCPUs (AMD EPYC).", "r²SCAN relaxation (10 atoms, 8×8×8 k-mesh, spin-polarised, 4 steps): 8 s on 16 vCPUs (AMD EPYC).", "r²SCAN single point with band energies (10 atoms, 8×8×8 k-mesh, bands at 68 k-points, spin-polarised): 14 s on 16 vCPUs (AMD EPYC).", "Together these used 13 vCPU-minutes."]}}